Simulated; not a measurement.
{"formula": "GeTa2O6", "space_group": "Cc", "property": "point defect", "of": {"defect": "Ti on Ta's site", "site": ["Ta", "4a", 0.1637, 0.2474, 0.3718]}, "method": {"name": "HSE06 supercell at one k-point, with the atoms held where r²SCAN left them after a search in PBEsol, and corrected for its size", "program": "VASP 6.6.1, with our DFT code for the band gap and the permittivities, and pydefect 0.10.1 for the correction", "known_error": "Only two deep acceptors' levels were checked, which were 0.06 and 0.13 eV deeper than measured; it binds localised holes less deeply than our study in r²SCAN, by up to 2 eV in the widest gaps."}, "notes": ["Charges from +1 to −2 were calculated, in a supercell of 72 atoms whose images lie 10.4 Å apart. There, at one mean-value k-point, away from Γ, VASP relaxed twelve defect structures with PBEsol, and then, with r²SCAN, the best at each charge that the defect held. A relaxation stops, often at its first step in the second functional, once it is predicted to gain under 4 meV more in the first or 8 meV in the second, and that gain is counted. One that runs out of steps may have up to 50 meV left. The size correction (after Kumagai and Oba) uses a static permittivity of 20 to 45 by axis. Of two sites it is on the one that is lowest at a charge of −1, by 0.06 eV in PBEsol. Its other charges were started only there, and on another site its levels may differ.", "Where Ti has a partly filled d or f shell, its levels are less sure, since its structures and spins come from semilocal functionals, and a hybrid too can misplace such a shell.", "This Ti has no valence electron left to give once the defect's charge is −1, so at +1 the further holes are on the host's atoms. Only the nearest neighbours are listed, so longer bonds may be left out.", "The remaining notes are on the crystal's structure and ground state.", "The gap in r²SCAN is typically 20 to 30% too narrow, by our tests."], "caution": "Some of these results are doubtful; see the notes after them.", "structure": {"cell": {"a": 16.9, "b": 4.856, "c": 5.547, "beta": 90.03}, "sites": [["Ge", "4a", 0, 0.1912, 0], ["Ta", "4a", 0.1637, 0.2474, 0.3718], ["Ta", "4a", 0.3268, 0.2544, 0.0341], ["O", "4a", 0.0618, 0.0775, 0.2991], ["O", "4a", 0.1348, 0.4578, 0.6354], ["O", "4a", 0.2103, 0.0627, 0.0495], ["O", "4a", 0.2738, 0.436, 0.3448], ["O", "4a", 0.3502, 0.044, 0.7607], ["O", "4a", 0.4235, 0.4244, 0.0804]], "relaxed_in": "r²SCAN", "starting_structure": "a guess, made by putting other elements into another crystal's structure, and relaxing or resizing it with learned potentials"}, "values": {"host_band_gap_eV": 3.3, "stable_charges": [1, 0, -1, -2], "transition_levels": [{"charges": "+1/0", "above_valence_band_eV": 0.58, "below_conduction_band_eV": 2.72}, {"charges": "0/-1", "above_valence_band_eV": 0.66, "below_conduction_band_eV": 2.64}, {"charges": "-1/-2", "above_valence_band_eV": 2.6, "below_conduction_band_eV": 0.7}]}, "ground_state": {"method": "r²SCAN", "program": "our DFT code", "energy_above_hull_meV_per_atom": 18, "magnetic_order": "none"}, "notes_on_the_results": {"notes": ["VASP then ran HSE06 on five of the defect's structures and on the perfect cell, with the atoms held. Those are the states that were stable in r²SCAN or might become so, with any other spin that lay lowest in PBEsol but that neither of the two could hold, and the hybrid hasn't tested any other charge. The valence-band top is the perfect cell's highest level, moved by r²SCAN's step from its k-point to the true top, and the gap of 3.3 eV is HSE06's by our DFT code. These values leave out spin–orbit coupling, which narrows the ground state's gap by 0.05 eV.", "As the Fermi level rises through the gap, the defect's charge goes from +1 to 0, then −1, then −2. (+1/0) lies 0.58 eV above the valence-band top and 2.72 eV below the conduction-band bottom. (0/−1) lies 0.66 eV above the valence-band top and 2.64 eV below the conduction-band bottom. (−1/−2) lies 2.60 eV above the valence-band top and 0.70 eV below the conduction-band bottom.", "Counting from the valence-band top, the study from r²SCAN's energies, in the same gap, has (+1/0) unsettled at 0.15 eV; (0/−1) at 0.94 eV; (−1/−2) at 2.78 eV. That study's energy at a charge of 0 isn't plain r²SCAN's, whose self-interaction tends to spread a carrier. The trapped hole's energy is taken from its orbital, as calculated in the same structure without that carrier.", "At a charge of −1, it has 6 O at 1.80 to 2.19 Å, where Ta had 6 O at 1.85 to 2.15 Å. At a charge of −2, with one unpaired electron and 83% of the atoms' spin on one Ti, it has 6 O at 1.92 to 2.16 Å, where Ta had 6 O at 1.85 to 2.15 Å. At a charge of 0, with one unpaired electron and 49% of the atoms' spin on one Ge, it has 6 O at 1.78 to 2.20 Å, where Ta had 6 O at 1.85 to 2.15 Å. At a charge of +1, it has 6 O at 1.79 to 2.21 Å, where Ta had 6 O at 1.85 to 2.15 Å.", "At a charge of −2, HSE06 leaves a force of 0.9 eV/Å, net of any in the perfect cell, on an atom, so that state might gain up to some tenths of an eV by relaxing. With self-interaction taken out, the study in r²SCAN traps a hole 0.94 eV from the valence-band top, at a charge of 0. Methods can differ by half an eV or more on such a carrier, even on one structure.", "The charge 0 is stable by only 0.04 eV, which is within this method's error, so it may not be stable at all. In the study in r²SCAN, the last hole at a charge of +1 is bound hardly more deeply, if at all, than one that traps itself in the perfect crystal, which gains 0.78 eV with its self-interaction avoided. So it may belong or pass to the host, and that charge may not be stable. In such a compound of Ta, HSE06's gap may be too wide as well as too narrow, and the levels' depths err with it."]}, "run_times": {"this_property": ["Our DFT code, r²SCAN single point (18 atoms, 36 k-points): 17 s on 4 vCPUs (Intel Xeon).", "Our DFT code, HSE06 single point with band energies (18 atoms, 36 k-points, bands at 3 k-points): 93 s on 16 vCPUs (Intel Xeon).", "Our DFT code, r²SCAN single point with band energies (18 atoms, 100 k-points, bands at 4 k-points): 64 s on 4 vCPUs (Intel Xeon).", "Our DFT code, r²SCAN DFPT Γ-point phonons, permittivity and Born charges with their ground state (18 atoms, 72 k-points, further k-points of its own for the field's response): 71 s on 16 vCPUs (AMD EPYC).", "pydefect, finite-size charge corrections, 24 runs: 2 to 3 s each on 4 vCPUs, summing to 53 s.", "Its runs, timed or not, include those on the perfect crystal, and the semilocal search for the defect's structures."]}}